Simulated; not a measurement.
{"formula": "Ca3TiTa3N8", "space_group": "R-3m", "property": "relaxed structure and formation energy", "method": {"name": "r²SCAN", "program": "dft", "known_error": "On compounds other than oxides and halides in our tests, it missed measured formation enthalpies by 0.06 eV per atom and volumes by 1.6% on average. Its competing phases and elements may have used any of our builds. Put on one zero, their energies agreed within 0.13 meV per atom in nine of ten, but about one magnetic run in fifty ended in another state."}, "notes": ["A learned potential took the relaxation's first steps, and DFT finished it. No distortion of lower symmetry was looked for, except any that an order of spins or orbitals brings, so the crystal may be unstable against one.", "The values with spin–orbit coupling rest on a further run, with no atom moved. All the others leave it out.", "The hull is built from a list of measured and predicted phases of these elements, in the same method. Most of those were relaxed by a learned potential and then loosely by DFT, which in a few left the potential's cell as it was.", "In our tests the cohesive energies of 22 transition metals missed by 0.4 eV per atom on average, and a compound carries its elements' errors in proportion.", "The states at the Fermi level are averaged over about 0.1 eV.", "A label such as N1 counts that element's sites, in the structure's order.", "The formation energy is relative to fcc Ca, ω-Ti (lower in r²SCAN than its usual form), bcc Ta and N₂ molecules.", "Our list of phases has no other structure of this formula, so none was compared."], "values": {"formation_energy_eV_per_atom": -1.46, "energy_above_hull_meV_per_atom": 41, "cohesive_energy_eV_per_atom": 6.33, "band_gap_eV": 0.0, "states_at_fermi_level_per_eV_per_atom": 0.15, "unenhanced_sommerfeld_coefficient_mJ_per_K2_per_mol_of_atoms": 0.36, "density_g_per_cm3": 7.31, "volume_Å3_per_atom": 12.47, "magnetic_order": "none", "formation_energy_with_spin_orbit_eV_per_atom": -1.457, "band_gap_with_spin_orbit_eV": 0.0, "states_at_fermi_level_with_spin_orbit_per_eV_per_atom": 0.15, "dimensions_of_bonding": 3, "is_polar": false, "nearest_neighbours_Å": {"Ti–N": 2.1, "Ta–N": 2.11, "Ca–N": 2.4}, "neighbours": {"Ca": "6 N (2 at 2.40 and 4 at 2.46 Å) [CaN₆ octahedron, angles 78 to 102°]", "Ti": "6 N at 2.10 Å and 6 Ta at 3.11 Å [TiN₆ octahedron, angles 85 to 95°]", "Ta": "6 N (4 at 2.11 and 2 at 2.15 Å), 4 Ta at 3.11 Å and 2 Ti at 3.11 Å [TaN₆ octahedron, angles 84 to 96°]", "N1": "3 Ta at 2.15 Å and 3 Ca at 2.40 Å", "N2": "1 Ti at 2.10 Å, 2 Ta at 2.11 Å and 2 Ca at 2.46 Å"}, "shortest_distances_of_other_pairs_Å": {"Ca–Ca": 3.11, "Ca–Ti": 3.32, "Ca–Ta": 3.32}, "lowest_mixture_of_other_formulas": [{"formula": "CaTa2N4", "space_group": "Cmcm", "share_of_atoms": 0.467, "formation_energy_eV_per_atom": -1.394, "structure_is_from": "OQMD"}, {"formula": "Ca2TaN3", "space_group": "Cmc2_1", "share_of_atoms": 0.4, "formation_energy_eV_per_atom": -1.48, "structure_is_by_analogy": true}, {"formula": "TiN", "space_group": "Fm-3m", "share_of_atoms": 0.133, "formation_energy_eV_per_atom": -1.943, "structure_is_from": "the Materials Project"}], "energy_above_that_mixture_meV_per_atom": 41}, "structure": {"cell": {"a": 6.22, "c": 16.745}, "sites": [["Ca", "9d", 0.5, 0, 0.5], ["Ti", "3a", 0, 0, 0], ["Ta", "9e", 0.5, 0, 0], ["N", "6c", 0, 0, 0.2622], ["N", "18h", 0.1657, 0.8343, 0.0657]], "relaxed_in": "r²SCAN", "before_relaxation": {"source": "a calculated one from the Alexandria database", "space_group": "R-3m", "cell": {"a": 6.253, "c": 16.849}, "sites": [["Ca", "9d", 0.5, 0, 0.5], ["Ti", "3a", 0, 0, 0], ["Ta", "9e", 0.5, 0, 0], ["N", "6c", 0, 0, 0.2619], ["N", "18h", 0.1658, 0.8342, 0.066]]}}, "notes_on_the_results": {"notes": ["Through its 6 N, Ca shares edges with 4 Ca, 2 Ti and 4 Ta, and corners with 6 Ta. Through its 6 N, Ti shares edges with 6 Ca and 6 Ta. Through its 6 N, Ta shares edges with 4 Ca, 2 Ti and 4 Ta, and corners with 6 Ca.", "No lower state came from starting with parallel spins."]}, "run_times": {"relaxation_and_ground_state": ["The learned potential PET-MAD, first guess at the structure, which DFT may not use (15 atoms): 14 s on 4 vCPUs (AMD EPYC).", "r²SCAN single point, 5 runs (15 atoms): from 14 s (4×4×4 k-mesh, spin-polarised) to 30 s (448 k-points) on 4 vCPUs (AMD EPYC), summing to 1.9 min.", "r²SCAN relaxation (15 atoms, 6×6×6 k-mesh, 6 steps): 10 s on 16 vCPUs (AMD EPYC).", "r²SCAN single point with band energies (15 atoms, 320 k-points, bands at 162 k-points): 19 s on 16 vCPUs (AMD EPYC).", "r²SCAN single point with density of states (15 atoms, 100 k-points, 800-point k-mesh for the density of states): 6 s on 16 vCPUs (AMD EPYC).", "r²SCAN+SOC single point with density of states (15 atoms, 100 k-points, 800-point k-mesh for the density of states): 26 s on 16 vCPUs (AMD EPYC).", "Together these used 25 vCPU-minutes."]}}